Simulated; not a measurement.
{"formula": "Lu3Pd4", "space_group": "R-3", "property": "relaxed structure and formation energy", "method": {"name": "r²SCAN", "program": "dft", "known_error": "On alloys and other crystals with few anions or none in our tests, it missed measured formation enthalpies by 0.05 eV per atom and volumes by 1.5% on average. Its competing phases and elements may have used any of our builds. Put on one zero, their energies agreed within 0.13 meV per atom in nine of ten, but about one magnetic run in fifty ended in another state."}, "notes": ["A learned potential took the relaxation's first steps, and DFT finished it. No distortion of lower symmetry was looked for, except any that an order of spins or orbitals brings, so the crystal may be unstable against one.", "The hull is built from a list of measured and predicted phases of these elements, in the same method. Most of those were relaxed by a learned potential and then loosely by DFT, which in a few left the potential's cell as it was.", "In our tests the cohesive energies of 22 transition metals missed by 0.4 eV per atom on average, and a compound carries its elements' errors in proportion.", "The states at the Fermi level are averaged over about 0.1 eV.", "A label such as Pd1 counts that element's sites, in the structure's order.", "The formation energy is relative to hcp Lu (ferromagnetic in r²SCAN, unlike the real metal; the moments lower that metal by about 25 meV per Lu atom) and fcc Pd (ferromagnetic in r²SCAN, unlike the real metal; the moments lower that metal by about 10 meV per Pd atom).", "Our list of phases has no other structure of this formula, so none was compared."], "structure": {"cell": {"a": 12.864, "c": 5.655}, "sites": [["Lu", "18f", 0.0406, 0.2119, 0.2335], ["Pd", "3a", 0, 0, 0], ["Pd", "3b", 0, 0, 0.5], ["Pd", "18f", 0.05, 0.2656, 0.7195]], "relaxed_in": "r²SCAN", "before_relaxation": {"source": "a calculated one from the Materials Project", "space_group": "R-3", "cell": {"a": 12.835, "c": 5.644}, "sites": [["Lu", "18f", 0.04, 0.2117, 0.2339], ["Pd", "3a", 0, 0, 0], ["Pd", "3b", 0, 0, 0.5], ["Pd", "18f", 0.0493, 0.2647, 0.7198]]}}, "values": {"formation_energy_eV_per_atom": -0.968, "energy_above_hull_meV_per_atom": 0, "cohesive_energy_eV_per_atom": 5.17, "band_gap_eV": 0.0, "states_at_fermi_level_per_eV_per_atom": 0.36, "unenhanced_sommerfeld_coefficient_mJ_per_K2_per_mol_of_atoms": 0.85, "density_g_per_cm3": 11.69, "volume_Å3_per_atom": 19.3, "magnetic_order": "none", "dimensions_of_bonding": 3, "is_polar": false, "nearest_neighbours_Å": {"Lu–Pd": 2.81, "Pd–Pd": 2.83}, "neighbours": {"Lu": "9 Pd at 2.81 to 3.27 Å and 1 Lu at 3.38 Å", "Pd1": "2 Pd at 2.83 Å and 6 Lu at 2.83 Å", "Pd2": "8 Pd (2 at 2.83 and 6 at 3.38 Å) and 6 Lu at 2.92 Å", "Pd3": "7 Lu at 2.81 to 3.27 Å and 4 Pd (1 at 2.91, 2 at 2.96 and 1 at 3.38 Å)"}, "lowest_mixture_of_other_formulas": [{"formula": "Lu3Pd5", "space_group": "Cmcm", "share_of_atoms": 0.571, "formation_energy_eV_per_atom": -0.971, "structure_is_from": "OQMD"}, {"formula": "LuPd", "space_group": "Pnma", "share_of_atoms": 0.429, "formation_energy_eV_per_atom": -0.948, "structure_is_by_analogy": true}], "energy_above_that_mixture_meV_per_atom": -7}, "notes_on_the_results": {"notes": ["The LuPd in the mixture lies 7 meV per atom below a measured form, which is in space group Pm-3m (COD 1523057).", "The relaxed crystal is itself among the listed phases, one from the Materials Project, and the Materials Project or the COD lists a sample in its space group.", "No lower state came from starting with parallel spins."]}, "run_times": {"relaxation_and_ground_state": ["r²SCAN single point, 2 runs (14 atoms): 19 s (135 k-points, light settings) and 21 s (36 k-points, spin-polarised) on 4 vCPUs (AMD EPYC).", "r²SCAN single point, 3 runs (14 atoms): from 10 s (135 k-points, spin-polarised, light settings) to 16 s (432 k-points) on 16 vCPUs (AMD EPYC), summing to 38 s.", "r²SCAN relaxation (14 atoms, 135 k-points, 5 steps): 18 s on 16 vCPUs (AMD EPYC).", "r²SCAN single point with band energies (14 atoms, 175 k-points, bands at 156 k-points): 23 s on 16 vCPUs (AMD EPYC).", "Together these used 24 vCPU-minutes."]}}